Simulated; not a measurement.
{"formula": "KBePO4", "space_group": "Pna2_1", "property": "Seebeck coefficient against doping and temperature", "of": {"carriers": "electrons"}, "method": {"name": "Boltzmann equation at a constant relaxation time, on r²SCAN's bands with spin–orbit coupling", "program": "The DFT code and BoltzTraP2 26.3.1", "known_error": "In our only tests with gaps over 1 eV in r²SCAN, on three oxides and TiCoSb, whose gaps reach 2.2 eV, it fell short of all 14 measured coefficients, typically by a third. Our checks add no k-points between the lines that a note describes, so a value can occasionally be off by several times what they show, above all where many bands cross near an edge, as in a supercell."}, "notes": ["Each mass is that of one parabolic band with as many electrons and the same conductivity or Seebeck coefficient.", "The values without an axis are for grains of all orientations side by side.", "While one sign of carrier conducts, the coefficient depends on how the relaxation time changes with energy, and not on its length. The second set of values has scattering in proportion to the density of states, which in doped crystals missed measurements by more, nearly always falling short, and sometimes had the wrong sign.", "The highest power factor is sought among the dopings of 10¹⁷ to 10²¹ per cm³ that give the coefficient the carriers' own sign, and leave the Fermi level within 0.5 eV of the gap.", "Doping only moves the Fermi level in the static crystal's bands, which is crude at 10²¹ per cm³. Phonon drag and polarons are left out, and whether the crystal can be so doped or so heated isn't calculated.", "The remaining notes are on the crystal's structure and ground state.", "The gap in r²SCAN is typically 20 to 30% too narrow, by our tests."], "caution": "Some of these results are doubtful; see the notes after them.", "structure": {"cell": {"a": 8.342, "b": 8.503, "c": 4.93}, "sites": [["K", "4a", 0.0019, 0.2133, 0], ["Be", "4a", 0.1836, 0.4113, 0.5112], ["P", "4a", 0.191, 0.5813, 0.0126], ["O", "4a", 0.009, 0.5914, 0.0126], ["O", "4a", 0.241, 0.2388, 0.6096], ["O", "4a", 0.2474, 0.043, 0.2255], ["O", "4a", 0.2486, 0.4513, 0.2085]], "relaxed_in": "r²SCAN", "starting_structure": "a measured one from the Crystallography Open Database"}, "values": {"net_doping_per_cm3": [1e+18, 1e+19, 1e+20, 1e+21], "seebeck_coefficient_microvolt_per_K": {"300 K": [-418, -226, -75, null], "600 K": [-508, -312, -134, null], "900 K": [-561, -364, -178, null]}, "seebeck_coefficient_with_scattering_by_density_of_states_microvolt_per_K": {"300 K": [-374, -185, -50, null], "600 K": [-461, -266, -96, null], "900 K": [-512, -316, -134, null]}, "seebeck_coefficient_by_axis_microvolt_per_K": {"a": {"300 K": [-419, -227, -74, null], "600 K": [-508, -311, -133, null], "900 K": [-560, -363, -177, null]}, "b": {"300 K": [-418, -226, -76, null], "600 K": [-508, -312, -135, null], "900 K": [-562, -365, -179, null]}, "c": {"300 K": [-418, -226, -75, null], "600 K": [-508, -312, -135, null], "900 K": [-562, -365, -179, null]}}, "conductivity_over_relaxation_time_1e18_per_ohm_m_s": {"300 K": [0.05, 0.5, 4.8, null], "600 K": [0.049, 0.49, 4.7, null], "900 K": [0.047, 0.47, 4.6, null]}, "conductivity_over_relaxation_time_by_axis_1e18_per_ohm_m_s": {"a": {"300 K": [0.05, 0.5, 4.9, null], "600 K": [0.049, 0.49, 4.7, null], "900 K": [0.047, 0.47, 4.6, null]}, "b": {"300 K": [0.05, 0.5, 4.8, null], "600 K": [0.049, 0.49, 4.8, null], "900 K": [0.048, 0.48, 4.7, null]}, "c": {"300 K": [0.05, 0.49, 4.8, null], "600 K": [0.048, 0.48, 4.7, null], "900 K": [0.047, 0.47, 4.6, null]}}, "fermi_level_above_the_conduction_band_bottom_eV": {"300 K": [-0.06, 0.01, 0.13, null], "600 K": [-0.17, -0.05, 0.12, null], "900 K": [-0.31, -0.13, 0.09, null]}, "conductivity_mass_in_electron_masses": {"300 K": [0.56, 0.57, 0.58, null], "600 K": [0.58, 0.58, 0.6, null], "900 K": [0.59, 0.6, 0.61, null]}, "seebeck_mass_in_electron_masses": {"300 K": [0.56, 0.56, 0.56, null], "600 K": [0.56, 0.56, 0.56, null], "900 K": [0.56, 0.56, 0.57, null]}, "highest_power_factor_over_relaxation_time_1e10_W_per_m_K2_s": {"300 K": 3.1, "600 K": 8.5, "900 K": 15}, "doping_at_that_power_factor_per_cm3": {"300 K": 4e+19, "600 K": 1e+20, "900 K": 2e+20}, "seebeck_coefficient_at_that_power_factor_microvolt_per_K": {"300 K": -133, "600 K": -134, "900 K": -136}, "gap_of_these_bands_eV": 6.07}, "ground_state": {"method": "r²SCAN", "program": "dft", "energy_above_hull_meV_per_atom": 0, "magnetic_order": "none"}, "notes_on_the_results": {"notes": ["The bands have a gap of 6.07 eV, against a gap of 6.07 eV without spin–orbit coupling.", "Within 0.3 eV of their bottom, the conduction bands have minima at Γ (one valley).", "The sums count the calculated bands' states within 1.2 eV of the band edges, with BoltzTraP2's limit on the Fermi function's argument (fd._FD_XMAX) set to 60. For the second set, our script finds the mean squared velocity at each energy in bins of 0.005 meV, on up to eight randomly shifted k-meshes.", "BoltzTraP2 interpolated the bands from 287 k-points that symmetry leaves distinct, and misses further points near the edges by about 1 meV. The crystal's lattice planes lie up to 8.5 Å apart, so each k-point near a band edge was put on a line of 16 across the zone, at right angles to those planes. As a check, the sums were repeated with lines of half as many, and with a Fourier series that is smoother from one line to the next, each time with other random shifts. That changes the given tables of Seebeck coefficients and conductivities by 5% or less, with a coefficient's size taken as at least 86 μV/K and at most 500.", "A null Seebeck coefficient at one doping is where the Fermi level would lie over 0.5 eV beyond the gap, which wasn't calculated."]}, "run_times": {"this_property": ["r²SCAN+SOC single point with band energies, 3 runs (28 atoms, 24 k-points): from 35 s (bands at 4 k-points) to 2.0 min (bands at 68 k-points) on 16 vCPUs (Intel Xeon), summing to 3.8 min.", "r²SCAN+SOC single point with band energies (28 atoms, 24 k-points, bands at 210 k-points): 6.4 min on 16 vCPUs (Intel Xeon).", "BoltzTraP2, band interpolation and Boltzmann transport, 3 runs (28 atoms, 28 bands): from 39 s (161 irreducible k-points) to 41 s (287 irreducible k-points) on 4 vCPUs (AMD EPYC), summing to 2.0 min.", "BoltzTraP2, band interpolation and search for valleys (28 atoms, 28 bands, 83 irreducible k-points): 2 s on 4 vCPUs (AMD EPYC).", "Together these used 2.9 vCPU-hours."]}}